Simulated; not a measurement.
{"formula": "Li2HgCl4", "space_group": "P-42m", "property": "effective masses", "method": {"name": "r²SCAN+rVV10 without spin–orbit coupling or phonons, as the bare bands' conductivity masses, averaged over each edge's carriers at 300 K", "program": "The DFT code and BoltzTraP2 26.3.1", "known_error": "In our tests against HSE06 with spin–orbit coupling, r²SCAN's mean masses were 8% off for the electrons of 12 semiconductors and 13% off for the holes of nine, which were mostly too light."}, "notes": ["A carrier's mass is the harmonic mean over directions.", "The distance to the next band is the least at one k-point, among the states within 0.1 eV of the edge.", "Spin–orbit coupling on its heavy atoms can change the masses markedly.", "Spin–orbit coupling splits a degenerate valence top, and can make the holes' density-of-states mass lighter.", "The remaining notes are on the crystal's structure and ground state.", "The gap of a halide in r²SCAN+rVV10 is typically 25 to 35% too narrow, by our tests."], "structure": {"cell": {"a": 5.455, "c": 5.597}, "sites": [["Li", "2e", 0.5, 0, 0], ["Hg", "1b", 0.5, 0.5, 0.5], ["Cl", "4n", 0.2351, 0.2351, 0.2381]], "relaxed_in": "r²SCAN+rVV10", "starting_structure": "a calculated one from the Alexandria database"}, "values": {"electron_mass_mₑ": 0.45, "electron_masses_by_direction_mₑ": {"in the ab plane": 0.46, "along c": 0.45}, "electron_density_of_states_mass_mₑ": 0.44, "effective_density_of_conduction_states_at_300_K_per_cm3": 7.3e+18, "conduction_bottom_at": "Γ", "distance_to_the_next_conduction_band_eV": 3.47, "hole_mass_mₑ": 2.3, "hole_masses_by_direction_mₑ": {"in the ab plane": 2.0, "along c": 3.0}, "hole_density_of_states_mass_mₑ": 5.9, "effective_density_of_valence_states_at_300_K_per_cm3": 3.6e+20, "valence_top_at": "Γ", "distance_to_the_next_valence_band_eV": 0.0}, "ground_state": {"method": "r²SCAN+rVV10", "program": "dft", "energy_above_hull_meV_per_atom": 55, "magnetic_order": "none"}, "notes_on_the_results": {"notes": ["Two bands meet at the valence top, to within 5 meV.", "The remaining notes are on the crystal's structure and ground state.", "Another structure of this formula, one built by analogy with a form of Li₂ZnCl₄, in space group Fd-3m, lies 31 meV per atom below the crystal."]}, "run_times": {"this_property": ["r²SCAN+rVV10 single point with band energies, 2 runs (7 atoms, 54 k-points): 15 s (bands at 34 k-points) and 16 s (bands at 45 k-points) on 4 vCPUs (Intel Xeon).", "r²SCAN+rVV10 single point with band energies, 4 runs (7 atoms, 54 k-points): from 6 s (bands at 250 k-points) to 10 s (bands at 320 k-points) on 16 vCPUs (Intel Xeon), summing to 30 s.", "BoltzTraP2, band interpolation and Boltzmann transport (7 atoms, 5 bands, 526 irreducible k-points): 21 s on 4 vCPUs (Intel Xeon).", "Together these used 11 vCPU-minutes."]}}